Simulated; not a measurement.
{"formula": "KUH2Cl8", "space_group": "P-1", "property": "effective masses", "method": {"name": "r²SCAN+rVV10 without spin–orbit coupling or phonons, as the bare bands' conductivity masses, averaged over each edge's carriers at 300 K", "program": "The DFT code and BoltzTraP2 26.3.1"}, "notes": ["A carrier's mass is the harmonic mean over directions.", "The distance to the next band is the least at one k-point, among the states within 0.1 eV of the edge.", "A density-of-states mass is that of one band with both spins which would hold as many carriers.", "The moments are held in their order, which a real crystal may have lost at 300 K. Another order, even of nearly the same energy, can halve or double a heavy mass.", "Values are capped at 50 mₑ. A heavier mass is only rough, and the interpolation's noise can make it far too light.", "In reality an actinide's 5f bands are much changed by spin–orbit coupling and by correlation, which are left out, so the figures for any edge that is made of them are only a rough guide.", "Coordinates of k are in the reciprocal axes of the conventional cell.", "The remaining notes are on the crystal's structure and ground state.", "A partly filled 5f shell has several states in r²SCAN, and a calculation can end in one that is up to 0.1 eV per atom above the lowest, with another gap and another ranking of the magnetic orders. In our tests against measurement, r²SCAN bound uranium's fluorides and chlorides too strongly, by 0.06 to 0.24 eV per atom, and most at its highest valences.", "The ground state's moments on uranium are the spins alone, without the orbital moments that spin–orbit coupling brings. The real moments on uranium, and their order, may be quite different, or they may vanish.", "r²SCAN puts the filled 5f levels of uranium too high and the empty ones too low, so the real gap may be much wider than r²SCAN's, as it was by 1.5 to 2 eV in our tests of three dioxides.", "With spin–orbit coupling a gap in r²SCAN+rVV10 is usually too narrow, so it needn't be nearer the real one than the gap without.", "r²SCAN+rVV10 can choose the wrong magnetic order, or give one to a crystal that really has none."], "caution": "Some of these results are doubtful; see the notes after them.", "values": {"electron_mass_mₑ": 15, "electron_masses_by_direction_mₑ": {"at 3° from c": 5.5, "at 5° from the normal to the ac plane": "over 50", "at 3° from the normal to the bc plane": "over 50"}, "electron_density_of_states_mass_mₑ": 7.5, "effective_density_of_conduction_states_at_300_K_per_cm3": 5.2e+20, "conduction_bottom_at": "zone-boundary point k = (0, 0, 0.5)", "distance_to_the_next_conduction_band_of_its_spin_eV": 0.01, "distance_to_the_conduction_bottom_of_the_other_spin_eV": 0.31, "hole_mass_mₑ": "over 50", "hole_masses_by_direction_mₑ": {"along a": "over 50", "across that direction": "over 50"}, "hole_density_of_states_mass_mₑ": 23, "effective_density_of_valence_states_at_300_K_per_cm3": 2.8e+21, "valence_top_at": "zone-boundary point k = (0, 0.5, 0.5)", "distance_to_the_next_valence_band_of_its_spin_eV": 1.01, "distance_to_the_valence_top_of_the_other_spin_eV": 1.05}, "structure": {"cell": {"a": 6.331, "b": 7.645, "c": 7.197, "alpha": 73.13, "beta": 87.34, "gamma": 82.45}, "sites": [["K", "1a", 0, 0, 0], ["U", "1g", 0, 0.5, 0.5], ["H", "2i", 0.328, 0.3179, 0.1169], ["Cl", "2i", 0.205, 0.1813, 0.587], ["Cl", "2i", 0.1774, 0.5821, 0.1616], ["Cl", "2i", 0.2859, 0.6221, 0.6348], ["Cl", "2i", 0.4013, 0.1534, 0.1079]], "relaxed_in": "r²SCAN+rVV10", "starting_structure": "a calculated one from the Alexandria database"}, "ground_state": {"method": "r²SCAN+rVV10", "program": "dft", "energy_above_hull_meV_per_atom": 19, "magnetic_order": "ferromagnetic", "kind_of_order_is_decided_in_this_method": false}, "notes_on_the_results": {"notes": ["Electrons, whose edge lies at the zone-boundary point k = (0, 0, 0.5): 5.48 mₑ at 3° from c, 67 at 5° from the normal to the ac plane and 120 at 3° from the normal to the bc plane, with a harmonic mean of 14.6. Their density-of-states mass, that of one band with both spins which would hold as many carriers as all their valleys do, is 7.53 mₑ. At the edge's own wavevector, the next band of its spin lies 0.13 eV higher. Among the states within 0.1 eV of the edge, that vertical distance falls to about 0.01 eV. The other spin's edge lies about 0.31 eV higher.", "The valence band comes within 0.02 eV of its top at the zone-boundary point k = (0, 0, 0.5) too.", "Holes, whose edge lies at the zone-boundary point k = (0, 0.5, 0.5): 2500 mₑ along a and over 100000 across that direction, with a harmonic mean of 7300. Their band comes within 0.02 eV of that edge at the zone-boundary point k = (0, 0, 0.5), where the gap counts as direct. Their density-of-states mass, that of one band with both spins which would hold as many carriers as all their valleys do, is 23.0 mₑ. At the edge's own wavevector, the next band of its spin lies 1.18 eV lower. Among the states within 0.1 eV of the edge, that vertical distance falls to about 1.01 eV. The other spin's edge lies about 1.05 eV lower.", "HSE06 puts the valence top at zone-boundary point k = (0.5, 0, 0), so the holes' masses may differ from these.", "The gap of these bands, 1.63 eV, is well under HSE06's, 3.75, so their edges may be other states than the real ones, or have other shapes.", "The remaining notes are on the crystal's structure and ground state.", "The magnetic order is undecided, since the lowest states are too close to rank with confidence.", "The gap depends on the order: in r²SCAN+rVV10 and on the same k-points, another state, with opposed spins and no net moment, has a gap that is 0.05 eV wider."], "on_the_method": {"known_error": "We have no test on magnets or on bands as narrow as its electrons' and holes', whose masses depend strongly on the functional, and whose real carriers often hop as small polarons."}}, "run_times": {"this_property": ["r²SCAN+rVV10 single point with band energies, 5 runs (12 atoms, 144 k-points, spin-polarised): from 18 s (bands at 1 k-point) to 55 s (bands at 320 k-points) on 16 vCPUs, summing to 2.4 min.", "BoltzTraP2, band interpolation and Boltzmann transport (12 atoms, 10 bands, 307 irreducible k-points): 9 s on 4 vCPUs (AMD EPYC).", "Together these used 40 vCPU-minutes."]}}